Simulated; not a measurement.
{"formula": "SrGa2O4", "space_group": "P2_1/c", "property": "the electronic and static permittivities, Born charges and optical vibrations at Γ", "method": {"name": "the dielectric response, starting from the crystal as relaxed in PBE", "program": "our DFT code", "run_in": "PBE", "as_run": ["Our DFT code calculated the response to a field and the vibrations at Γ by perturbation theory in PBE, for the relaxed crystal."], "by_quantity": ["birefringence: PBE, of the electrons alone, at long wavelengths; in size", "refractive index: PBE, of the electrons alone, at long wavelengths"], "in_general": "Perturbation theory gives the electronic permittivity and, except in most magnets, the Born charges. Where it can't take the ground state's functional, another stands in. Harmonic vibrations give the ions' part. Against measurements, r²SCAN's electronic permittivity was typically 5% off (HSE06's 2%), at worst 31% high or 66% low, and the top frequency 3%. Across 120 crystals, r²SCAN's static permittivity was typically 4% off below 20, and 21% above. Our DFT code gives the electrons' response and force constants. A repeat uses VASP. Our own scripts take slopes where runs give only forces or Berry phases, impose symmetry and sum rules, find the modes, and apply Gonze and Lee's formulas."}, "notes": ["Our DFT code calculated the response to a field and the vibrations at Γ by perturbation theory in PBE, for the relaxed crystal."], "structure": {"cell": {"a": 8.479, "b": 9.112, "c": 10.827, "beta": 94.07}, "sites": [["Sr", "4e", 0.0017, 0.2138, 0.3695], ["Sr", "4e", 0.4654, 0.7398, 0.1486], ["Ga", "4e", 0.1782, 0.0581, 0.1393], ["Ga", "4e", 0.2204, 0.5636, 0.3697], ["Ga", "4e", 0.2947, 0.1067, 0.6196], ["Ga", "4e", 0.3046, 0.5947, 0.8892], ["O", "4e", 0.0203, 0.0114, 0.8213], ["O", "4e", 0.1523, 0.2452, 0.0737], ["O", "4e", 0.2176, 0.5664, 0.0416], ["O", "4e", 0.2285, 0.7482, 0.2918], ["O", "4e", 0.2617, 0.5839, 0.5395], ["O", "4e", 0.2829, 0.0796, 0.2981], ["O", "4e", 0.3502, 0.0611, 0.7858], ["O", "4e", 0.4901, 0.161, 0.5656]], "relaxed_in": "PBE", "starting_structure": "a calculated one from the Materials Project"}, "values": {"electronic_permittivity": 3.41, "static_permittivity": 11.2, "refractive_index": 1.846, "birefringence": 0.046, "lowest_optical_vibration_at_Γ_in_cm⁻¹": 47, "highest_vibration_at_Γ_without_the_longitudinal_shift_in_cm⁻¹": 723, "highest_vibration_at_Γ_with_the_longitudinal_shift_in_cm⁻¹": 735}, "notes_on_the_results": {"notes": ["Electronic permittivity ε∞, with the ions held: 3.43 along b, and from 3.31 to 3.48 in the plane of a and c, with a mean of 3.41. Well below the gap and above the vibrations, the mean gives a refractive index of 1.846, and the birefringence is 0.046.", "Born charges in e, as means over directions, with their range over an element's sites: Sr +2.51 to +2.52, Ga +2.65 to +2.70, O −1.99 to −1.94.", "Static permittivity, with the ions free and the cell held: 11.5 along b, and from 9.45 to 12.6 in the plane of a and c, with a mean of 11.2. Of the 7.76 that the ions add to the mean, 0.88 comes from the vibration at 75 cm⁻¹ (kinetic energy 58% Sr, 25% O and 18% Ga) and 0.63 from that at 126 cm⁻¹ (41% Sr, 35% Ga and 23% O). The lowest vibration that adds 0.1 or more is at 64 cm⁻¹ (62% Sr, 23% O and 15% Ga), and adds 0.20. The polar vibrations' mean frequency, weighted by what each adds and taken over inverse squares, is 127 cm⁻¹. That leaves out those under 64 cm⁻¹, which together add only 0.06.", "Optical vibrations at Γ, without the longitudinal shift, run from 47 to 723 cm⁻¹, and number 165. The lowest one's kinetic energy is 44% Sr, 28% O and 28% Ga, and the highest one's 94% O. With the field that a long polar wave brings, the highest frequency in any direction is 735 cm⁻¹."]}, "run_times": {"this_calculation": ["Our DFT code, PBE DFPT Γ-point phonons, permittivity and Born charges with their ground state (56 atoms, 12 k-points, 192-point k-mesh for the field's response in a reduced basis): 38 min on 16 vCPUs (AMD EPYC)."]}}